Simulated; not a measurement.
{"formula": "Na2Se2O7", "space_group": "P-1", "property": "band gap under pressure", "method": {"name": "r²SCAN, from cells of slightly less and more volume with the shape and atoms relaxed, at 0 K", "program": "dft", "known_error": "In our tests of r²SCAN on nine mostly stiff crystals without moments, the gap's dE/d ln V was on average 1.0 eV from the measured one and its dE/dP 7 meV per GPa, though a soft crystal's error per GPa can be many times that."}, "notes": ["The remaining notes are on the crystal's structure and ground state.", "The gap in r²SCAN is typically 20 to 30% too narrow, by our tests."], "caution": "Some of these results are doubtful; see the notes after them.", "structure": {"cell": {"a": 6.974, "b": 6.96, "c": 7.053, "alpha": 82.28, "beta": 65.88, "gamma": 81.57}, "sites": [["Na", "2i", 0.2305, 0.3517, 0.3974], ["Na", "2i", 0.2449, 0.9293, 0.7653], ["Se", "2i", 0.2516, 0.8615, 0.2802], ["Se", "2i", 0.3058, 0.4033, 0.8627], ["O", "2i", 0.1468, 0.4239, 0.1019], ["O", "2i", 0.1329, 0.6904, 0.4489], ["O", "2i", 0.132, 0.9701, 0.1352], ["O", "2i", 0.2452, 0.2727, 0.7267], ["O", "2i", 0.3337, 0.0085, 0.3861], ["O", "2i", 0.4056, 0.6016, 0.7363], ["O", "2i", 0.4785, 0.7477, 0.0873]], "relaxed_in": "r²SCAN", "starting_structure": "a calculated one from the Materials Project"}, "values": {"gap_slope_with_pressure_meV_per_GPa": 25.8, "gap_slope_with_log_volume_eV": -0.74, "least_direct_gap_slope_with_log_volume_eV": -1.43, "hydrostatic_bulk_modulus_GPa": 28.7}, "ground_state": {"method": "r²SCAN", "program": "dft", "energy_above_hull_meV_per_atom": 0, "band_gap_eV": 3.85, "magnetic_order": "none"}, "notes_on_the_results": {"notes": ["With 2% less and more volume (steps of 0.02 in ln V), and the shape and atoms relaxed, the pressure changes by +0.62 and −0.53 GPa, which is a bulk modulus of 28.7 GPa. Each 1% of volume changes a by 0.43%, b by 0.23% and c by 0.29%, and the angles too.", "The r²SCAN gap changes by +16 meV when squeezed and by −14 meV when stretched, so dE/d ln V is −0.74 eV and dE/dP is 25.8 meV per GPa.", "The least direct gap changes by +30 meV when squeezed and by −27 meV when stretched, so its dE/d ln V is −1.43 eV and its dE/dP is 49.6 meV per GPa.", "A slope of under 1 eV in the volume is within the method's error, so even its sign is unsure.", "The remaining notes are on the crystal's structure and ground state.", "Learned potentials relaxed some other structures of this formula and put them higher, and DFT didn't calculate them, so one may still be lower."]}, "run_times": {"this_property": ["r²SCAN relaxation in a fixed cell, 11 runs (22 atoms, 140 k-points): from 27 s (3 steps) to 52 s (6 steps) on 16 vCPUs (AMD EPYC), summing to 7.6 min.", "r²SCAN single point with band energies, 3 runs (22 atoms, 36 k-points): from 7 s (bands at 37 k-points) to 11 s (bands at 69 k-points) on 16 vCPUs (AMD EPYC), summing to 28 s.", "Together these used 2.1 vCPU-hours."]}}